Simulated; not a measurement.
{"formula": "K3Sc2HfTe6", "space_group": "C2/m", "property": "relaxed structure and formation energy", "method": {"name": "r²SCAN+rVV10", "program": "dft"}, "notes": ["A learned potential took the relaxation's first steps, and DFT finished it. No distortion of lower symmetry was looked for, except any that an order of spins or orbitals brings, so the crystal may be unstable against one.", "The values with spin–orbit coupling rest on a further run, with no atom moved. All the others leave it out.", "The hull is built from a list of measured and predicted phases of these elements, in the same method. Most of those were relaxed by a learned potential and then loosely by DFT, which in a few left the potential's cell as it was.", "In our tests the cohesive energies of 22 transition metals missed by 0.4 eV per atom on average, and a compound carries its elements' errors in proportion.", "The states at the Fermi level are averaged over about 0.1 eV.", "A label such as K1 counts that element's sites, in the structure's order.", "The formation energy is relative to bcc K, hcp Sc (ferromagnetic in r²SCAN+rVV10, unlike the real metal; the moments lower that metal by about 40 meV per Sc atom), hcp Hf and trigonal Te.", "Our list of phases has no other structure of this formula, so none was compared."], "structure": {"cell": {"a": 7.321, "b": 12.682, "c": 8.481, "beta": 106.73}, "sites": [["K", "2a", 0, 0, 0], ["K", "4g", 0, 0.3317, 0], ["Sc", "4h", 0, 0.1664, 0.5], ["Hf", "2d", 0, 0.5, 0.5], ["Te", "4i", 0.2383, 0, 0.703], ["Te", "8j", 0.2322, 0.3352, 0.7023]], "relaxed_in": "r²SCAN+rVV10", "before_relaxation": {"source": "a calculated one from the Alexandria database", "space_group": "C2/m", "cell": {"a": 7.373, "b": 12.77, "c": 8.613, "beta": 106.58}, "sites": [["K", "2a", 0, 0, 0], ["K", "4g", 0, 0.332, 0], ["Sc", "4h", 0, 0.1664, 0.5], ["Hf", "2d", 0, 0.5, 0.5], ["Te", "4i", 0.2377, 0, 0.7004], ["Te", "8j", 0.2312, 0.3353, 0.6999]]}}, "values": {"formation_energy_eV_per_atom": -1.336, "energy_above_hull_meV_per_atom": 16, "cohesive_energy_eV_per_atom": 4.08, "band_gap_eV": 0.0, "states_at_fermi_level_per_eV_per_atom": 0.44, "unenhanced_sommerfeld_coefficient_mJ_per_K2_per_mol_of_atoms": 1.04, "density_g_per_cm3": 5.07, "volume_Å3_per_atom": 31.42, "magnetic_order": "none", "formation_energy_with_spin_orbit_eV_per_atom": -1.329, "band_gap_with_spin_orbit_eV": 0.0, "states_at_fermi_level_with_spin_orbit_per_eV_per_atom": 0.43, "dimensions_of_bonding": 3, "is_polar": false, "nearest_neighbours_Å": {"Hf–Te": 2.92, "Sc–Te": 2.95, "K–Te": 3.43}, "neighbours": {"K1": "6 Te (4 at 3.43 and 2 at 3.45 Å) [KTe₆ octahedron, angles 75 to 105°]", "K2": "6 Te (4 at 3.43 and 2 at 3.44 Å) [KTe₆ octahedron, angles 75 to 104°]", "Sc": "6 Te (4 at 2.95 and 2 at 2.96 Å) [ScTe₆ octahedron]", "Hf": "6 Te at 2.92 Å [HfTe₆ octahedron]", "Te1": "1 Hf at 2.92 Å, 2 Sc at 2.95 Å and 3 K (2 at 3.43 and 1 at 3.45 Å)", "Te2": "1 Hf at 2.92 Å, 2 Sc at 2.95 and 2.96 Å and 3 K (2 at 3.43 and 1 at 3.44 Å)"}, "lowest_mixture_of_other_formulas": [{"formula": "KScTe2", "space_group": "R-3m", "share_of_atoms": 0.667, "formation_energy_eV_per_atom": -1.485, "structure_is_by_analogy": true}, {"formula": "K2HfTe3", "space_group": "C2/m", "share_of_atoms": 0.222, "formation_energy_eV_per_atom": -1.176, "structure_is_from": "OQMD"}, {"formula": "KHf2Te4", "space_group": "C2/m", "share_of_atoms": 0.065, "formation_energy_eV_per_atom": -1.054, "structure_is_by_analogy": true}, {"formula": "Hf3Te2", "space_group": "I4/mmm", "share_of_atoms": 0.046, "formation_energy_eV_per_atom": -0.709, "structure_is_from": "the Materials Project"}], "energy_above_that_mixture_meV_per_atom": 16}, "notes_on_the_results": {"notes": ["Through its 6 Te, Sc shares edges with 3 Sc and 3 Hf. Through its 6 Te, Hf shares edges with 6 Sc. That count leaves out K.", "No lower state came from starting with parallel or opposed spins. The first, coarse run had moments, which died in the relaxation.", "Its Fermi level lies about 0.3 eV above a gap of about 1.0 eV, with 1 electron between them for every 12 atoms."], "on_the_method": {"known_error": "On compounds with a large volume per atom in our tests, it missed measured formation enthalpies by 0.06 eV per atom and volumes by 1.7% on average. Its competing phases and elements may have used any of our builds. Put on one zero, their energies agreed within 0.13 meV per atom in nine of ten, but about one magnetic run in fifty ended in another state."}}, "run_times": {"relaxation_and_ground_state": ["The learned potential PET-MAD, first guess at the structure, which DFT may not use (12 atoms): 13 s on 4 vCPUs (AMD EPYC).", "r²SCAN+rVV10 single point (12 atoms, 3×3×3 k-mesh, spin-polarised): 19 s on 4 vCPUs (Intel Xeon).", "r²SCAN+rVV10 single point, 11 runs: from 7 s (12 atoms, 100 k-points, light settings) to 62 s (24 atoms, 48 k-points, spin-polarised, light settings) on 16 vCPUs, summing to 4.7 min.", "r²SCAN+rVV10 relaxation, 2 runs (12 atoms, 100 k-points, spin-polarised, 5 steps): 39 to 41 s each on 16 vCPUs (Intel Xeon).", "r²SCAN+rVV10 single point with band energies (12 atoms, 108 k-points, bands at 196 k-points): 24 s on 16 vCPUs (Intel Xeon).", "r²SCAN+rVV10 single point with density of states (12 atoms, 48 k-points, 384-point k-mesh for the density of states): 14 s on 16 vCPUs (Intel Xeon).", "r²SCAN+rVV10+SOC single point with density of states (12 atoms, 48 k-points, 384-point k-mesh for the density of states): 56 s on 16 vCPUs (Intel Xeon).", "Together these used 2.1 vCPU-hours."]}}